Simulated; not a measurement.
{"formula": "CdCoSnO4", "space_group": "Imma", "property": "relaxed structure and formation energy", "method": {"name": "r²SCAN+U (U = 2.3 eV on Co)", "program": "dft", "known_error": "On oxides and halides with a U in our tests, it missed measured formation enthalpies by 0.03 eV per atom and volumes by 1% on average. Its competing phases and elements may have used any of our builds. Put on one zero, their energies agreed within 0.13 meV per atom in nine of ten, but about one magnetic run in fifty ended in another state."}, "notes": ["A learned potential took the relaxation's first steps, and DFT finished it. No distortion of lower symmetry was looked for, except any that an order of spins or orbitals brings, so the crystal may be unstable against one.", "The values with spin–orbit coupling rest on a further run, with no atom moved and the spins started along c. All the others leave it out.", "The hull is built from a list of measured and predicted phases of these elements, in the same method. Most of those were relaxed by a learned potential and then loosely by DFT, which in a few left the potential's cell as it was.", "The energies of the metals with a U, and of O₂, F₂ and Cl₂, each have a shift that is fitted to measured formation enthalpies.", "A label such as O1 counts that element's sites, in the structure's order.", "The formation energy is relative to hcp Cd, Co's fitted energy, grey Sn and O₂'s fitted energy.", "Our list of phases has no other structure of this formula, so none was compared.", "Its gap is called direct or indirect in the zone of the magnetic cell, which is twice as large as the crystal's primitive cell and folds its bands.", "In our tests on oxides, the gap in r²SCAN with a U missed measured ones by 0.5 eV on average, and was about as often too wide as too narrow.", "r²SCAN+U can choose the wrong magnetic order, or give one to a crystal that really has none."], "caution": "Some of these results are doubtful; see the notes after them.", "structure": {"cell": {"a": 6.206, "b": 6.37, "c": 9.064}, "sites": [["Cd", "4e", 0, 0.25, 0.6405], ["Co", "4c", 0.25, 0.25, 0.25], ["Sn", "4a", 0, 0, 0], ["O", "8h", 0, 0.0301, 0.2243], ["O", "8i", 0.2206, 0.25, 0.0069]], "relaxed_in": "r²SCAN+U (U = 2.3 eV on Co)", "before_relaxation": {"source": "a calculated one from the Alexandria database", "space_group": "Imma", "cell": {"a": 6.283, "b": 6.459, "c": 9.161}, "sites": [["Cd", "4e", 0, 0.25, 0.6412], ["Co", "4c", 0.25, 0.25, 0.25], ["Sn", "4a", 0, 0, 0], ["O", "8h", 0, 0.0324, 0.2252], ["O", "8i", 0.2213, 0.25, 0.0077]]}}, "values": {"formation_energy_eV_per_atom": -1.605, "energy_above_hull_meV_per_atom": 0, "band_gap_eV": 0.97, "gap_is_direct": true, "least_direct_gap_eV": 0.97, "density_g_per_cm3": 6.56, "volume_Å3_per_atom": 12.8, "magnetic_order": "antiferromagnetic", "kind_of_order_is_decided_in_this_method": true, "net_moment_μB_per_formula_unit": 0.0, "formation_energy_with_spin_orbit_eV_per_atom": -1.601, "band_gap_with_spin_orbit_eV": 0.97, "dimensions_of_bonding": 3, "is_polar": false, "nearest_neighbours_Å": {"Sn–O": 2.04, "Co–O": 2.1, "Cd–O": 2.16}, "neighbours": {"Cd": "4 O (2 at 2.16 and 2 at 2.19 Å) [CdO₄ tetrahedron, angles 105 to 111°]", "Co": "6 O (4 at 2.10 and 2 at 2.21 Å) [CoO₆ octahedron, angles 80 to 100°]", "Sn": "6 O (2 at 2.04 and 4 at 2.10 Å) [SnO₆ octahedron, angles 81 to 99°]", "O1": "1 Sn at 2.04 Å, 2 Co at 2.10 Å and 1 Cd at 2.16 Å", "O2": "2 Sn at 2.10 Å, 1 Cd at 2.19 Å and 1 Co at 2.21 Å"}, "shortest_distances_of_other_pairs_Å": {"Co–Co": 3.1, "Co–Sn": 3.17, "Sn–Sn": 3.19, "Cd–Sn": 3.63, "Cd–Co": 3.68, "Cd–Cd": 3.68}, "lowest_mixture_of_other_formulas": [{"formula": "Cd2SnO4", "space_group": "Pbam", "share_of_atoms": 0.5, "formation_energy_eV_per_atom": -1.634, "structure_is_from": "the Materials Project"}, {"formula": "CoO", "space_group": "P6_3mc", "share_of_atoms": 0.286, "formation_energy_eV_per_atom": -1.233, "structure_is_from": "the Materials Project"}, {"formula": "SnO2", "space_group": "P4_2/mnm", "share_of_atoms": 0.214, "formation_energy_eV_per_atom": -1.968, "structure_is_from": "the Materials Project"}], "energy_above_that_mixture_meV_per_atom": -14}, "notes_on_the_results": {"notes": ["Through its 4 O, Cd shares corners with 6 Co and 6 Sn. Through its 6 O, Co shares edges with 2 Co and 4 Sn, and corners with 6 Cd. Through its 6 O, Sn shares edges with 4 Co and 2 Sn, and corners with 6 Cd.", "The CoO in the mixture lies 4 meV per atom below its usual form, which is in space group Fm-3m (COD 1533087).", "The relaxed crystal is itself among the listed phases, one from Alexandria.", "Occupations of the d shells' natural orbitals, out of 1 for each spin, with U = 2.3 eV on Co: Co, majority 1.00 × 3, 0.99 × 2 and minority 0.99 × 2, 0.14, 0.10, 0.03.", "The electrons with a U may settle in several states, and this is the lowest that a search found in this cell."]}, "run_times": {"relaxation_and_ground_state": ["The learned potential PET-OMat, first guess at the structure, which DFT may not use (14 atoms): 10 s on 4 vCPUs (AMD EPYC).", "r²SCAN+U single point, 9 runs: from 11 s (14 atoms, 48 k-points, spin-polarised) to 49 s (14 atoms, 192 k-points, spin-polarised) on 4 vCPUs, summing to 3.9 min.", "r²SCAN+U single point, 9 runs (spin-polarised): from 7 s to 17 s (both of those: 28 atoms, 64 k-points, light settings) on 16 vCPUs (AMD EPYC), summing to 93 s.", "r²SCAN+U search for the lowest filling of the orbitals, 2 runs (spin-polarised, light settings): 43 s (28 atoms, 8 k-points) and 77 s (14 atoms, 16 k-points) on 4 vCPUs.", "r²SCAN+U relaxation (14 atoms, 5×5×5 k-mesh, spin-polarised, 6 steps): 20 s on 16 vCPUs (AMD EPYC).", "r²SCAN+U single point with band energies, 3 runs (28 atoms, spin-polarised): from 9 s (36 k-points, bands at 12 k-points) to 32 s (96 k-points, bands at 92 k-points) on 16 vCPUs (AMD EPYC), summing to 60 s.", "r²SCAN+U+SOC single point with band energies (28 atoms, 36 k-points, bands at 12 k-points): 46 s on 16 vCPUs (AMD EPYC).", "Together these used 83 vCPU-minutes."]}}